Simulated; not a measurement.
{"formula": "Pu2NiSb4", "space_group": "P-4m2", "property": "relaxed structure and formation energy", "method": {"name": "r²SCAN+rVV10", "program": "dft", "known_error": "On compounds of Pa to Cm in our tests, with or without rVV10, it missed over 50 measured formation enthalpies by 0.07 to 0.08 eV per atom and 147 volumes by 2.2% on average."}, "notes": ["A learned potential took the relaxation's first steps, and DFT finished it. No distortion of lower symmetry was looked for, except any that an order of spins or orbitals brings, so the crystal may be unstable against one.", "The values with spin–orbit coupling rest on a further run, with no atom moved and the spins started along c. All the others leave it out. With Pa to Cm we haven't tested the coupling's effect on the formation energy against measurement, and it can differ much between functionals and between programs.", "The hull is built from a list of measured and predicted phases of these elements, in the same method. Most of those were relaxed by a learned potential and then loosely by DFT, which in a few left the potential's cell as it was.", "In our tests the cohesive energies of 22 transition metals missed by 0.4 eV per atom on average, and a compound carries its elements' errors in proportion.", "In our tests the cohesive energies of Th to Cm missed by up to 1 eV per atom.", "The density takes Pu's mass number as 244.", "The states at the Fermi level are averaged over about 0.1 eV.", "A label such as Sb1 counts that element's sites, in the structure's order.", "Our list of phases has no other structure of this formula, so none was compared.", "A partly filled 5f shell has several states in r²SCAN, and a calculation can end in one that is up to 0.1 eV per atom above the lowest, with another gap and another ranking of the magnetic orders. In our tests, r²SCAN's volumes for metals with moments on plutonium ran from 6% too small to 10% too large.", "The moments on plutonium are the spins alone, without the orbital moment, which opposes the spin and is usually as large or larger. The real moments on plutonium, and their order, may be quite different, and in many such metals they vanish. With five 5f electrons plutonium's real moment is about 1 μB at most, and with six it is zero, so a larger spin here doesn't mean a larger real moment.", "Plutonium has no stable isotope, so this crystal is radioactive.", "DFT can miss strong correlation in the 5f bands of plutonium, so the real states at the Fermi level may be quite different.", "r²SCAN+rVV10 can give a metal moments that are too large, or that the real one lacks, and can choose the wrong order."], "caution": "Some of these results are doubtful; see the notes after them.", "values": {"formation_energy_eV_per_atom": -0.721, "energy_above_hull_meV_per_atom": 0, "cohesive_energy_eV_per_atom": 4.08, "band_gap_eV": 0.0, "states_at_fermi_level_per_eV_per_atom": 0.52, "unenhanced_sommerfeld_coefficient_mJ_per_K2_per_mol_of_atoms": 1.22, "density_g_per_cm3": 9.93, "volume_Å3_per_atom": 24.69, "magnetic_order": "antiferromagnetic", "kind_of_order_is_decided_in_this_method": true, "net_moment_μB_per_formula_unit": 0.0, "formation_energy_with_spin_orbit_eV_per_atom": -0.713, "band_gap_with_spin_orbit_eV": 0.0, "states_at_fermi_level_with_spin_orbit_per_eV_per_atom": 0.72, "dimensions_of_bonding": 3, "is_polar": false, "nearest_neighbours_Å": {"Ni–Sb": 2.5, "Pu–Ni": 3.03, "Sb–Sb": 3.05}, "neighbours": {"Pu": "2 Ni at 3.03 Å and 9 Sb (4 at 3.17, 4 at 3.31 and 1 at 3.39 Å)", "Ni": "4 Sb at 2.50 Å and 4 Pu at 3.03 Å", "Sb1": "4 Sb at 3.05 Å and 4 Pu at 3.31 Å", "Sb2": "4 Sb at 3.05 Å and 4 Pu at 3.31 Å", "Sb3": "2 Ni at 2.50 Å (119° apart) and 5 Pu (4 at 3.17 and 1 at 3.39 Å)"}, "lowest_mixture_of_other_formulas": [{"formula": "PuSb2", "space_group": "Cmce", "share_of_atoms": 0.429, "formation_energy_eV_per_atom": -0.715, "structure_is_from": "the Materials Project"}, {"formula": "NiSb", "space_group": "P6_3/mmc", "share_of_atoms": 0.286, "formation_energy_eV_per_atom": -0.273, "structure_is_from": "the Materials Project"}, {"formula": "PuSb", "space_group": "Fm-3m", "share_of_atoms": 0.286, "formation_energy_eV_per_atom": -0.962, "structure_is_from": "the Materials Project"}], "energy_above_that_mixture_meV_per_atom": -62}, "structure": {"cell": {"a": 4.32, "c": 9.26}, "sites": [["Pu", "2g", 0, 0.5, 0.2293], ["Ni", "1a", 0, 0, 0], ["Sb", "1c", 0.5, 0.5, 0.5], ["Sb", "1d", 0, 0, 0.5], ["Sb", "2g", 0, 0.5, 0.8631]], "relaxed_in": "r²SCAN+rVV10", "before_relaxation": {"source": "a guess, made by putting other elements into another crystal's structure, and relaxing or resizing it with learned potentials", "space_group": "P-4m2", "cell": {"a": 4.391, "c": 9.216}, "sites": [["Pu", "2g", 0, 0.5, 0.2293], ["Ni", "1a", 0, 0, 0], ["Sb", "1c", 0.5, 0.5, 0.5], ["Sb", "1d", 0, 0, 0.5], ["Sb", "2g", 0, 0.5, 0.8634]]}}, "notes_on_the_results": {"notes": ["The formation energy is relative to distorted δ-Pu (not its usual form, antiferromagnetic in r²SCAN+rVV10, unlike the real metal), ferromagnetic fcc Ni and rhombohedral Sb.", "The relaxed crystal is itself among the listed phases, one built by analogy with a form of U₂NiSb₄.", "Spin–orbit coupling's change in the states at the Fermi level is so large that it may come from a sharp peak in the density of states, and is then unreliable."]}, "run_times": {"relaxation_and_ground_state": ["The learned potential PET-OMat, first guess at the structure, which DFT may not use (7 atoms): 10 s on 4 vCPUs (AMD EPYC).", "r²SCAN+rVV10 single point, 4 runs (7 atoms, spin-polarised): from 65 s (64 k-points) to 2.1 min (192 k-points, light settings) on 4 vCPUs (Intel Xeon), summing to 6.7 min.", "r²SCAN+rVV10 single point, 8 runs (spin-polarised): from 33 s (14 atoms, 96 k-points, light settings) to 93 s (14 atoms, 280 k-points) on 16 vCPUs, summing to 7.4 min.", "r²SCAN+rVV10 relaxation, 4 runs (spin-polarised): from 1.8 min (7 atoms, 216 k-points, 5 steps) to 6.3 min (14 atoms, 108 k-points, 4 steps) on 16 vCPUs (Intel Xeon), summing to 17 min.", "r²SCAN+rVV10 single point with band energies (14 atoms, 280 k-points, bands at 143 k-points, spin-polarised): 4.5 min on 16 vCPUs (Intel Xeon).", "r²SCAN+rVV10 single point with density of states (14 atoms, 64 k-points, 512-point k-mesh for the density of states, spin-polarised): 79 s on 16 vCPUs (Intel Xeon).", "r²SCAN+rVV10+SOC single point with density of states (14 atoms, 64 k-points, 512-point k-mesh for the density of states): 17 min on 16 vCPUs (Intel Xeon).", "Together these used 13 vCPU-hours."]}}